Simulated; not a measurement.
{"formula": "Ca2Ru2CAs2", "space_group": "C2/m", "property": "plasma frequency and Fermi velocity", "method": {"name": "r²SCAN", "program": "The DFT code and BoltzTraP2 26.3.1", "known_error": "In our tests on 28 metals, its plasma frequencies missed the measured ones by 13% in the median and were mostly too high, most of all in the magnets Fe and FeSn, at 1.7 and 2.6 times the measured."}, "notes": ["BoltzTraP2 interpolated the bands from 418 irreducible k-points. The sums over the Fermi surface are at 300 K, without spin–orbit coupling. The plasma frequency is Drude's, unscreened. All electrons are taken to have one mean free path λ, which isn't calculated. Correlations that make electrons heavier are left out."], "structure": {"cell": {"a": 11.187, "b": 4.013, "c": 6.941, "beta": 124.53}, "sites": [["Ca", "4i", 0.4403, 0, 0.7006], ["Ru", "4i", 0.1863, 0, 0.0715], ["C", "2a", 0, 0, 0], ["As", "4i", 0.1766, 0, 0.7107]], "relaxed_in": "r²SCAN", "starting_structure": "a calculated one from the Alexandria database"}, "values": {"plasma_frequency_eV": 3.51, "rms_fermi_velocity_1e5_m_per_s": 4.25, "resistivity_times_mean_free_path_1e-16_ohm_m2": 18.9, "lowest_plasma_frequency_eV": 1.99, "highest_plasma_frequency_eV": 4.49, "resistivity_times_mean_free_path_along_best_axis_1e-16_ohm_m2": 12.8, "resistivity_times_mean_free_path_along_worst_axis_1e-16_ohm_m2": 45.8}, "ground_state": {"method": "r²SCAN", "program": "dft", "energy_above_hull_meV_per_atom": 44, "magnetic_order": "none"}, "notes_on_the_results": {"notes": ["The plasma frequency is 4.49 eV along b, 3.59 at 2° from the normal to the bc plane and 1.99 at 2° from c, with a root mean square of 3.51. On their own k-mesh, these sums have 0.48 states per eV and atom at the Fermi level.", "The resistivity times λ is 12.8 × 10⁻¹⁶ Ω m² along b, 17.1 at 7° from the normal to the bc plane and 45.8 at 7° from c, with a harmonic mean of 18.9."]}, "run_times": {"this_property": ["r²SCAN single point with band energies, 3 runs (7 atoms, 360 k-points): from 11 s (bands at 164 k-points) to 17 s (bands at 418 k-points) on 16 vCPUs, summing to 40 s.", "BoltzTraP2, band interpolation and Boltzmann transport, 2 runs (7 atoms, 4 bands): 4 s (164 irreducible k-points) and 4 s (418 irreducible k-points) on 4 vCPUs (AMD EPYC).", "Together these used 11 vCPU-minutes."]}}